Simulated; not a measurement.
{"formula": "HfPd3", "space_group": "P6_3/mmc", "property": "relaxed structure and ground state", "method": {"name": "OFR2", "program": "VASP 6.6.1", "in_general": "The crystal is relaxed with density functional theory in VASP, a plane-wave PAW code, using OFR2, a meta-GGA functional that takes the density's Laplacian in place of the orbitals' kinetic energy, with spin. DFT starts from a learned potential's guess (PET-MAD or PET-OMat) where that lies near the starting structure, and from the starting structure too where the guess goes far. A few collinear magnetic orders are tried wherever a moment survives, and the relaxation keeps the starting symmetry unless such an order lowers it. All this is at 0 K, for perfectly ordered crystals, without zero-point energy, spin–orbit coupling, a Hubbard U or long-range dispersion forces. VASP gives the energies, forces and stresses, and our own optimiser moves the atoms and the cell, with the stress corrected for the finite cutoff. In our tests 14 of 17 magnets with up to four atoms gave a result, for 4 to 38 core-hours each, and most larger ones hadn't after three hours on 16 CPUs. Its stress missed its energy's slope by enough to move the volumes of elemental H, Mn and Fe by 4 to 5%, and its forces on Zr were noisy by up to 0.08 eV/Å. Two elements that it doesn't take here converged in it to energies that seem too low by over 0.1 eV per atom, and a compound could do the same.", "caveats": ["In our tests this functional took one or more elements, which it isn't run on, to energies that seem too low by over 0.1 eV per atom. A compound could do the same."]}, "values": {"volume_Å3_per_atom": 15.51, "density_g_per_cm3": 13.33, "formation_energy_eV_per_atom": -0.887, "band_gap_eV": 0.0, "magnetic_order": "none"}, "structure": {"cell": {"a": 5.589, "c": 9.17}, "sites": [["Hf", "2a", 0, 0, 0], ["Hf", "2c", "1/3", "2/3", 0.25], ["Pd", "6g", 0.5, 0, 0], ["Pd", "6h", 0.8308, 0.6616, 0.25]], "relaxed_in": "OFR2", "starting_structure": "a measured one from the Crystallography Open Database", "before_relaxation": {"space_group": "P6_3/mmc", "cell": {"a": 5.595, "c": 9.192}, "sites": [["Hf", "2a", 0, 0, 0], ["Hf", "2c", "1/3", "2/3", 0.25], ["Pd", "6g", 0.5, 0, 0], ["Pd", "6h", 0.833, 0.666, 0.25]]}}, "measured": ["Measured at an unlisted temperature: a = 5.595 Å and c = 9.192 Å (Transactions of the Metallurgical Society of AIME 215, 976, 1959; COD 1523506). The relaxed volume is 0.5% smaller. In the measured cell, the relaxed fractional coordinates put every atom within 0.03 Å of its measured place."], "notes_on_the_results": {"notes": ["Relaxed HfPd₃: space group P6_3/mmc, 16 atoms in the primitive cell, 15.51 Å³ per atom, 13.33 g/cm³", "Neighbours: Hf1 has 12 Pd (6 at 2.79 and 6 at 2.82 Å) [cuboctahedron]. Hf2 has 12 Pd (6 at 2.79 and 6 at 2.80 Å) [anticuboctahedron]. Pd1 has 8 Pd (4 at 2.79 and 4 at 2.80 Å) and 4 Hf (2 at 2.79 and 2 at 2.80 Å) [cuboctahedron]. Pd2 has 8 Pd (2 at 2.75, 4 at 2.80 and 2 at 2.84 Å) and 4 Hf (2 at 2.79 and 2 at 2.82 Å) [anticuboctahedron]. The shortest Hf–Hf distance is 3.96 Å.", "Formation energy: −0.887 eV per atom, from hcp Hf (space group P6_3/mmc) and fcc Pd (space group Fm-3m, ferromagnetic in OFR2, unlike the real metal).", "Magnetism: no moments. No lower state came from starting with parallel spins.", "Band gap (OFR2): none, so it is a metal. Its electrons could fill whole bands, but these overlap the next by at least 0.99 eV. The density of states at the Fermi level, averaged over about 0.1 eV, is 0.16 per eV per atom."]}, "run_times": {"this_calculation": ["VASP, OFR2 single point, 2 runs (16 atoms, light settings): 6.5 min (32 k-points, spin-polarised) and 10 min (144 k-points) on 4 vCPUs.", "VASP, OFR2 single point, 2 runs (16 atoms): 4.1 min (245 k-points) and 5.6 min (144 k-points, spin-polarised, light settings) on 16 vCPUs (AMD EPYC).", "The learned potential PET-OMat, finite-difference Hessian to precondition DFT's relaxation, 2 runs (16 atoms): 8 to 11 s each on 4 vCPUs (AMD EPYC).", "VASP, OFR2 relaxation, 2 runs (16 atoms, 3 steps): 8.2 min (245 k-points) and 9.9 min (108 k-points) on 16 vCPUs.", "VASP, OFR2 single point with band energies (16 atoms, 245 k-points, bands at 64 k-points): 10 min on 16 vCPUs (AMD EPYC).", "Together these used 11 vCPU-hours."]}}